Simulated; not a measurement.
{"property": "XPS core-level shifts at a defect", "host": "wurtzite GaN", "formula": "GaN", "space_group": "P6_3mc", "defect": "S on a site of N", "symbol": "S_N(+1)", "charge": 1, "series": ["Core-level shifts of the host's atoms around a guest on a site of N in wurtzite GaN"], "method": "Every value is calculated by DFT, and not measured, in the plane-wave PAW program VASP 6.6.1. The cell has 156 sites, on a lattice from r²SCAN in our DFT code, with one mean-value k-point, a cutoff of 410 eV, a finer grid for the density than usual and the PAW files Ga_d_GW, N and S_GW. The start is the lowest state of this charge in an earlier search of many sites, shapes and spins, in r²SCAN and HSE06. Its relaxation is in the meta-GGA r²SCAN, as a closed shell. That state's bonds, charges and core levels are used to choose at most three atoms, within 5.5 Å of the defect. On that structure, r²SCAN, the screened hybrid HSE06 and the GGA PBEsol give each one's binding energy as the difference of two total energies (ΔSCF), without and with a whole core hole. Its electron leaves the cell, the valence electrons relax, and the atoms and the other core electrons are held. The hole has no spin, and there is no spin–orbit coupling. Such an energy holds a constant of the PAW file, so only its shift is given, from a reference in the same supercell. Our own code aligns each cell with the perfect one by its far atoms' core levels, and takes out the potential of a charged defect's images, as Kumagai and Oba's point charges (Phys. Rev. B 89, 195205) in the crystal's calculated static permittivity. Bader charges are from critic2, with the smooth valence density summed in the whole density's basins, so they can differ from all-electron ones. The warm-ups start from neutral atoms' density, which in a charged cell draws a harmless warning from VASP's mixer (BRMIX).", "definitions": "A positive shift is to a higher binding energy. It's that between two peaks of one sample, with one Fermi level, in the limit of few defects. A defect that moves the Fermi level also moves all the peaks together, which isn't counted. A charged defect's own potential is counted, with no screening by free carriers or by a nearby defect of the other sign. The initial-state part is from the Kohn–Sham core level in the ground state, and the screening part is the rest, which is negative where the electrons screen the hole better than at the reference. The final state is the one that an SCF with a closed shell reached, and there are no satellites, widths or intensities. Few atoms lie beside a dilute defect, so a shift doesn't show that its peak could be seen. A small v is a vacancy.", "lab_check": "This method missed its lab check, whose mark was a mean miss of 25%. On 36 shifts of a host's atom with one or two known bonds changed, r²SCAN's mean miss was 0.63 eV, or 56% of the measured shifts' mean size (59% in HSE06 and 52% in PBEsol). Of the 34 that were measured at 0.3 eV or more, it gave 33 the right sign and 1 almost no shift, but it gave the smaller shift of Si–H in silicon the wrong sign. All are lines of O, C, Si, Ge or As, so no metal's line was checked, and none was measured at a lone defect in a bulk crystal. They are of the same bond at a surface, at an interface or in a film, where its strain, screening and charge differ. Our shift was too large in 13 of the 14 where our defect was charged (mostly O–H), and too small in 15 of the 22 where it was neutral. On 6 shifts between two forms of a guest, mostly in heavily doped or implanted samples, r²SCAN's mean miss was 2.55 eV (89%), with every sign right. Most of that miss is from two shifts in SiO₂ between forms of opposite charge, which it made about 2.5 times too large.", "known_error": "In our tests in r²SCAN, a cell about twice as large moved 35 shifts at 16 charged defects by a mean 0.02 eV (1.5% of their mean size) and at most 0.08, and 12 shifts at 6 neutral ones by a mean 0.04 eV (6%) and at most 0.15, at a deep defect in silicon. A cutoff of 600 eV with harder PAW files for the light elements moved 20 shifts by a mean 0.01 eV (0.7%). Like atoms' core levels in the perfect cells differ by up to 0.04 eV, and mostly by under 0.01, so a shift of under 0.1 eV means little. Searching 61 defects again, with three times the random moves, found a lower state at 7 of their 183 stable charges (4%).", "notes": ["S's own line isn't given, as this defect is the reference for S's other forms in this crystal."], "lines": [{"line": "Ga 2p", "atom": "Ga4", "which": "the Ga whose bonds the defect changes most, or one of several such, which is on or near a site of its own, 2.3 Å from the nearest part of the defect", "neighbours_in_r²SCAN": "3 N at 1.91 Å and 1 S at 2.25 Å", "Bader_charge_in_r²SCAN_e": 1.55, "against": "the line of Ga in the perfect crystal", "shift_eV": {"r²SCAN": 0.73, "HSE06": 0.75, "PBEsol": 0.71}, "agreement_between_methods": "The three methods agree on the sign. They span 0.04 eV, or 5% of their mean size.", "parts_in_r²SCAN_eV": {"initial_state": 0.86, "screening": -0.13}, "alignment_and_images_included_in_r²SCAN_eV": 0.39, "reference_sites_in_r²SCAN": [{"neighbours": "4 N at 1.95 Å", "Bader_charge_e": 1.61}]}, {"line": "N 1s", "atom": "N17", "which": "of the N at and around the defect, the one with the largest initial-state shift, which is on or near a site of its own, 3.3 Å from the nearest part of the defect", "neighbours_in_r²SCAN": "4 Ga at 1.91 to 1.96 Å", "Bader_charge_in_r²SCAN_e": -1.6, "against": "the line of N in the perfect crystal", "shift_eV": {"r²SCAN": 0.47, "HSE06": 0.48, "PBEsol": 0.46}, "agreement_between_methods": "The three methods agree on the sign. They span 0.02 eV, or 4% of their mean size.", "parts_in_r²SCAN_eV": {"initial_state": 0.47, "screening": 0.0}, "alignment_and_images_included_in_r²SCAN_eV": 0.38, "reference_sites_in_r²SCAN": [{"neighbours": "4 Ga at 1.95 Å", "Bader_charge_e": -1.61}]}], "structure_in_r²SCAN": {"shape": "One S lies on a 4-fold site of N, with 4 Ga at 2.25 to 2.27 Å.", "largest_force_eV_per_Å": 0.03, "triplet_above_the_closed_shell_at_this_structure_and_k_point_eV": 3.16, "nearest_and_most_shifted_atoms": {"columns": "atom, x, y and z (Å from the defect's middle), Bader charge (e), and initial-state shift (eV; Ga 2p and N 1s) from its own site in the perfect crystal, or for one of the defect's own atoms from its reference", "rows": ["S1 0.000 0.000 0.000 -1.02 –", "Ga2 1.836 1.057 0.764 +1.55 +0.85", "Ga3 -0.004 -2.121 0.760 +1.55 +0.85", "Ga4 -1.838 1.057 0.762 +1.55 +0.86", "Ga5 -0.002 0.000 -2.269 +1.57 +0.82", "N6 1.624 0.937 -2.625 -1.61 +0.43", "N7 -0.002 -1.877 -2.626 -1.61 +0.43", "N8 -1.628 0.937 -2.626 -1.61 +0.43", "N9 -1.621 2.803 0.020 -1.60 +0.47", "N10 1.622 2.803 0.022 -1.60 +0.46", "N11 1.617 -2.807 0.020 -1.60 +0.46", "Ga12 -0.004 -0.003 3.240 +1.63 +0.49", "N13 -1.624 -2.804 0.017 -1.60 +0.46", "N14 3.242 0.001 0.021 -1.60 +0.46", "N15 -3.244 0.000 0.018 -1.60 +0.47", "N16 1.616 0.932 2.662 -1.60 +0.47", "N17 -1.623 0.933 2.660 -1.60 +0.47"]}, "primitive_cell_Å": ["3.1839 0.0000 0.0000", "-1.5920 2.7574 0.0000", "0.0000 0.0000 5.1846"], "supercell_matrix": [[3, -1, 1], [-2, -3, 2], [1, -2, -2]], "nearest_image_Å": 12.6}, "run_times": ["r²SCAN relaxation in VASP, with core levels and a triplet's single point (156 atoms): 1,252 s on 16 vCPUs (AMD EPYC).", "r²SCAN relaxation of the perfect cell in VASP, with core levels (156 atoms): 701 s on 16 vCPUs (AMD EPYC).", "r²SCAN single point in VASP, and its Bader charges in critic2, 2 runs (156 atoms): 447 to 605 s each on 16 vCPUs (AMD EPYC, Intel Xeon).", "r²SCAN single points without a core hole and with each, in VASP, from a semilocal warm-up, 3 runs (156 atoms): 970 to 1,598 s each on 16 vCPUs (AMD EPYC, Intel Xeon).", "HSE06 single point without a core hole, in VASP, from a semilocal warm-up, 2 runs (156 atoms): 2,850 to 3,015 s each on 16 vCPUs (AMD EPYC, Intel Xeon).", "HSE06 single point with a core hole, in VASP, from a semilocal warm-up, 4 runs (156 atoms): 1,786 to 2,462 s each on 16 vCPUs (Intel Xeon).", "PBEsol single points without a core hole and with each, in VASP, from a semilocal warm-up, 3 runs (156 atoms): 486 to 920 s each on 16 vCPUs (AMD EPYC).", "PBEsol single point without a core hole, in VASP, from a semilocal warm-up (156 atoms): 181 s on 16 vCPUs (Intel Xeon)."]}